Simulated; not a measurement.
{"formula": "Y4Ni3Pt", "space_group": "Pm", "property": "surface energy and work function", "of": {"face": "(0 0 1)", "terminations": ["Y, with Ni at 1.01 Å, Ni at 1.50 Å, Y at 2.54 Å, Y at 3.53 Å and Ni at 4.55 Å beneath it as cut", "Y, with Pt at 1.03 Å beneath it as cut"]}, "method": {"name": "r²SCAN on a slab", "program": "dft", "known_error": "In our r²SCAN tests, work functions were 0.2 eV too low on average and up to 0.7 (37 faces of 16 crystals), and five elements' mean surface energies within 21% of measurement; compounds' are untested."}, "notes": ["The slab has no spin, so any moment that Ni would take up at the face is left out.", "The surface stress is rough: in our test on one face of a metal, it went from 0.8 to 1.9 N/m with the mesh and the thickness.", "The cut breaks 17.4 Y–Ni (2.87 to 3.03 Å), 17.4 Y–Y (3.59 to 3.61 Å) and 8.7 Y–Pt (2.93 Å) bonds per nm², for the two new faces together.", "The slab's two sides differ, so its energy and stress are their means, and any pair of numbers is in the order of the terminations.", "The slab is bare and stoichiometric. A learned potential (PET-OMat) chose its cut and starting positions, from which r²SCAN relaxed it, with its middle held. A reconstruction may have been missed, and no other thickness was tried.", "The values leave out spin–orbit coupling."], "structure": {"cell": {"a": 5.499, "b": 4.189, "c": 7.177, "beta": 89.97}, "sites": [["Y", "1a", 0, 0, 0], ["Y", "1a", 0.2354, 0, 0.5078], ["Y", "1b", 0.4976, 0.5, 0.1418], ["Y", "1b", 0.7301, 0.5, 0.6455], ["Ni", "1a", 0.4849, 0, 0.8588], ["Ni", "1a", 0.7277, 0, 0.3664], ["Ni", "1b", 0.25, 0.5, 0.7906], ["Pt", "1b", -0.002, 0.5, 0.2848]], "relaxed_in": "r²SCAN", "starting_structure": "a calculated one from the Open Quantum Materials Database", "slab": {"atoms": 16, "thickness_A": 14.4, "surface_cell": {"a": 4.19, "b": 5.5, "gamma": 90.0}}}, "values": {"mean_surface_energy_J_per_m2": 1.44, "work_function_eV": [2.53, 2.54], "mean_tensile_surface_stress_averaged_over_directions_N_per_m": 1.8, "outer_atoms_move_out_from_slab_middle_A": [{"Y": -0.16}, {"Y": -0.18}]}, "ground_state": {"method": "r²SCAN", "program": "dft", "energy_above_hull_meV_per_atom": 1, "magnetic_order": "none"}, "notes_on_the_results": {"notes": ["Another cut of this face gives 1.44 J/m², as the mean of its two sides."]}, "run_times": {"this_property": ["The learned potential PET-OMat, first guess at the structure, which DFT may not use (8 atoms): 8 s on 4 vCPUs (AMD EPYC).", "The learned potential PET-OMat, screening and relaxations of candidate slabs, 3 runs (at most 112 atoms): from 47 s (1 face) to 5.1 min (15 faces) on 16 vCPUs (AMD EPYC), summing to 6.7 min.", "r²SCAN relaxation in a fixed cell, 6 runs (cell with vacuum): from 35 s (16 atoms, 63 k-points, 5 steps) to 5.4 min (48 atoms, 27 k-points, 5 steps) on 16 vCPUs (Intel Xeon), summing to 13 min.", "r²SCAN single point, 11 runs: from 22 s (8 atoms, 1,248 k-points) to 2.6 min (48 atoms, 52 k-points, cell with vacuum) on 16 vCPUs, summing to 14 min.", "Together these used 9.1 vCPU-hours.", "These runs were for 6 cuts of its faces together."]}}